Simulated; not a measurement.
{"formula": "CaIrGe", "space_group": "P4/nmm", "property": "optical response and colour of a metal", "method": {"name": "r²SCAN", "program": "dft", "known_error": "In our tests on 21 metals, its reflectance near 633 nm missed the measured one by 4 percentage points in the median, but by 19 to 28 in copper, TiN and AuAl₂, and in an earlier test by 38 in VN."}, "notes": ["The spectrum is that of independent particles, without local fields or spin–orbit coupling. The free electrons' damping isn't calculated, but taken as 0.1 eV. The transitions between bands are smeared by 0.1 eV, and their lifetimes, which would smooth peaks and dips, are left out.", "A reflectance is a flat surface's at normal incidence, and the colour is that of its mirror reflection in daylight. They and ε are means over polarisations. The film is free-standing and has that mean ε, and the sunlight is AM1.5G. The sphere is far smaller than the wavelength, and a value for a range is a mean over photon energy. The dip is the lowest clear local minimum from 390 to 750 nm, and its place is only rough.", "The lowest plasmon is taken as the first energy at which ε₁ rises through zero with an ε₂ under 2, or under 5 if that zero is sharp. The strongest peak of energy loss can lie far higher. Over 8 eV ε₁ often grazes zero, so the plasmon can be many eV wide, and another zero could have counted. Its energy hasn't been tested against measurement."], "values": {"unscreened_plasma_energy_of_free_electrons_eV": 3.52, "least_unscreened_plasma_energy_over_polarisations_eV": 3.26, "polarisation_of_plasmon_and_onset": "across c", "lowest_plasmon_eV": 14.44, "interband_onset_eV": null, "reflectance_percent": {"450 nm": 37, "550 nm": 46, "633 nm": 49, "650 nm": 49}, "permittivity_at_633_nm": {"ε1": 3.5, "ε2": 16}, "dip_in_reflectance": {"wavelength_nm": 410, "reflectance_percent": 31}, "interband_ε2": {"0.5 eV": 10, "0.75 eV": 3.3, "1 eV": 6.8, "1.25 eV": 16, "1.5 eV": 21, "2 eV": 15, "3 eV": 7.8, "5 eV": 7.1}, "colour_CIELAB": {"L*": 74, "a*": -3, "b*": 10, "C*": 11}, "sunlight_absorbed_by_an_opaque_piece_percent": 53, "daylight_through_a_10_nm_film_percent": 30, "width_of_hyperbolic_range_eV": 0.0, "absorption_of_a_small_sphere_in_water_um2_per_um3": {"400 to 700 nm": 19, "700 to 1350 nm": 4.7}, "mean_interband_ε2_from_800_to_2500_nm": 11}, "structure": {"origin_choice": 2, "cell": {"a": 4.188, "c": 6.926}, "sites": [["Ca", "2c", 0.25, 0.25, 0.3227], ["Ir", "2a", 0.75, 0.25, 0], ["Ge", "2c", 0.25, 0.25, 0.7991]], "relaxed_in": "r²SCAN", "starting_structure": "a calculated one from the Alexandria database"}, "ground_state": {"method": "r²SCAN", "program": "dft", "energy_above_hull_meV_per_atom": 24, "magnetic_order": "none"}, "notes_on_the_results": {"notes": ["The free electrons' plasma energy is 3.52 eV (3.6 across c and 3.3 along c). The plasmon is given for light polarised across c, where the crystal conducts best. That polarisation's ε₁ first rises through zero at 0.76 eV, but with an ε₂ of 5.5 that is too damped to count as a plasmon. The lowest zero that is sharp, or has little loss, is the plasmon at 14.44 eV.", "Up to 8 eV, the mean ε₂ of the transitions between bands has local peaks of 22 at 1.4 eV and 13 at 3.4 eV. For light polarised across c, the ε₂ of the transitions between bands is already over 1 at 0.3 eV, the lowest energy that is looked at, so no onset is given. A clear window, in which it stays under 1 just above the plasmon, is looked for only where the plasmon lies under 5 eV.", "At 633 nm, by axis, ε is 6.8 + 19i across c and −3.1 + 11i along c. Depending on the polarisation, it reflects 48% across c and 50% along c, a contrast of 2 points.", "Between 0.5 and 5 eV, a small sphere of it in water absorbs with its most prominent peak at 0.73 eV, where its cross-section for each volume is 11 μm² per μm³ and ε is −2.5 + 5.6i for the polarisation that absorbs most. By 5 eV that cross-section has risen further, to 58. The sphere's plasmon needs ε₁ near −3.5 and a small ε₂.", "From 3.44 eV to 5.25 eV, ε₁ is negative for one polarisation and positive for another, and that is the widest of several such stretches. But to count as hyperbolic it has to be larger in size than ε₂ in both, and no such range is 0.05 eV wide. Within that stretch it comes nearest at 3.80 eV, where ε is −4.5 + 8.5i across c and 7.1 + 5.1i along c."]}, "run_times": {"this_property": ["r²SCAN single point with independent-particle optics (6 atoms, 512 k-points, 98 bands, k·p interpolation between the k-points): 57 s on 4 vCPUs (AMD EPYC)."]}}